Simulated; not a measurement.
{"fragment": "Cu(CF3C(O)CC(CF3)O)", "formula": "CuC5O2F6", "face": "Cu(111)", "about": "Part of a network of reactions for the thermal atomic layer deposition of Cu on itself. The slab was cut from the crystal at rev-vdW-DF2's lattice (a = 3.608 Å), and is 6.2 Å thick, with its lowest 50% of atoms held. In rev-vdW-DF2's tests of this slab with Cl, CO and an adatom, a finer k-mesh than the energies' moved an energy of adsorption by up to 0.02 eV (1.4%), a wider cell (where the site was the same) by 0.03 eV (2.2%), and more held layers by 0.04 eV (3.0%), where the percentages are of those energies' mean size.", "method": "Plane-wave PAW DFT. rev-vdW-DF2 made the structures and vibrations, from starts that learned potentials proposed, and r²SCAN+rVV10, optB88-vdW and RPBE are single points on those structures. optB88-vdW is close kin to rev-vdW-DF2, so their agreement shows little, and RPBE has no dispersion, so it binds large fragments too weakly. A star marks what is adsorbed. Each fragment is alone in its cell on a clean face, where a film that grows is crowded and rough. Energies are electronic, with no zero-point energy unless they say so. The slab is Cu100, with its lowest 50 atoms held, in a cell of 1.41 nm² by 25 Å, with a dipole correction. Its k-mesh is 2×2 shifted for structures and 3×3 shifted for energies, which are extrapolated from a Gaussian smearing of 0.2 eV. Each energy had a search for lower electronic states. rev-vdW-DF2's also tested for a magnet, and the other methods have spin only where it found one. Free molecules and solids were relaxed in rev-vdW-DF2 too, in cells and meshes of their own, and each method has one cutoff for them and the slab. Atoms count as bonded within 1.22 times the sum of their covalent radii plus 0.1 Å, and hollows of different stacking aren't told apart. Wavenumbers are with the slab held still, so by the reduced mass the stretch of a bond to one of its atoms is too low, by up to about half where that atom is much the lighter.", "search": "The learned potential PET-MAD relaxed 112 starts, which were made by docking it at random sites. It then tried 96 changes to the lowest. Another learned potential relaxed 144 more starts. DFT relaxed 4 of the proposed structures.", "known_errors": ["Against 9 binding energies of H, O and small molecules on Ru, Rh and Ir, derived from measurements, the mean absolute error was 0.33 eV (29% of the mean size) in rev-vdW-DF2, 0.49 (43%) in r²SCAN+rVV10, 0.33 (29%) in optB88-vdW and 0.29 (25%) in RPBE. In rev-vdW-DF2, all of them were too strong. RPBE's error is mostly that of NH₃ and two alkanes, which it binds too weakly or not at all. In rev-vdW-DF2, 7 differences between them of over 0.2 eV (0.61 on average) were 25% off, and 100% had the right sign. So rev-vdW-DF2 missed our pass mark (0.2 eV and 25%, with differences under 50% off and 85% right in sign). Trends between faces are barely tested. No measured case had a halogen, a precursor or a large ligand, or was on Mo or a compound.", "In all 26 whole reactions that were checked against tabulated enthalpies (of metal halides, carbonyls and RuO₄), all four methods put the way from the gaseous precursor to the film too far uphill, by a mean 1.6 to 1.9 eV a molecule (47% to 57% of the mean size). Their spread doesn't show this error, and how it's shared among the steps is unknown.", "A random 75 early fragments were searched again, about three times as hard and from another seed. In rev-vdW-DF2 that found a state over 0.1 eV lower (3% of a mean formation energy) in 6 of them, by at most 0.8 eV. The larger ones among them had had about 50 to 65 starts on PET-MAD, where later ones have 112."], "first_starts_that_became_something_else_on_PET-MAD": {"Cu(CF2C(O)CC(CF3)O)* + F*": 1}, "formation_energy_eV": {"reaction": "Cu(solid) + 2 H2O(g) + 5 CH4(g) + 6 HF(g) → Cu(CF3C(O)CC(CF3)O)* + 15 H2(g)", "rev-vdW-DF2": 10.6, "r²SCAN+rVV10": 11.01, "optB88-vdW": 10.17, "RPBE": 13.45, "range": "3.28 eV, 29% of their mean size (0.84 eV without RPBE)", "signs": "agree"}, "in_rev-vdW-DF2": {"bonded": "Cu to 3 Cu; O to 2 Cu; C to 2 Cu", "bonds_to_the_slab_Å": {"Cu1–Cu(s)": [2.37, 2.37, 2.44], "O2–Cu(s)": [2.0, 2.18], "C4–Cu(s)": [2.14, 2.16]}, "own_bonds_Å": {"O2–C3": 1.31, "C3–C4": 1.38, "C4–C5": 1.43, "Cu1–O6": 1.92, "C5–O6": 1.26, "C5–C7": 1.56, "C7–F8": 1.36, "C7–F9": 1.35, "C7–F10": 1.34, "C3–C11": 1.54, "C11–F12": 1.36, "C11–F13": 1.35, "C11–F14": 1.35}, "bader_charge_e": -0.86, "bader_charges_e": {"Cu1": 0.32, "O2": -1.12, "C3": 0.7, "C4": -0.3, "C5": 0.87, "O6": -1.1, "C7": 1.76, "F8": -0.63, "F9": -0.63, "F10": -0.62, "C11": 1.75, "F12": -0.62, "F13": -0.62, "F14": -0.62}, "work_function_eV": {"clean": 5.04, "with_it": 5.43}, "d_band_centre_of_the_bonded_atoms_when_clean_eV": -2.45, "largest_move_of_a_slab_atom_Å": 0.23, "wavenumbers_cm-1": "22 34 42 45 53 66 79 94 113 127 134 151 159 213 240 263 284 326 382 450 461 481 488 500 552 579 612 670 693 718 753 838 1046 1058 1089 1112 1140 1144 1233 1238 1445 1503", "poses_and_their_eV_above_it_on_the_structures_mesh": [["Cu to 3 Cu; O to 1 Cu; C to 2 Cu", -0.01], ["Cu to 3 Cu; O to 2 Cu; C to 2 Cu", 0.0], ["Cu to 3 Cu; C to 1 Cu; O to 2 Cu", 0.09], ["Cu to 3 Cu; O to 2 Cu; C to 1 Cu", 0.13]], "structure_Å": "Cu1 0.00 0.00 1.80; O2 -4.55 -2.73 1.61; C3 -3.50 -2.42 2.34; C4 -2.18 -2.46 1.92; C5 -1.10 -2.38 2.86; O6 -0.21 -1.50 2.97; C7 -0.87 -3.60 3.80; F8 0.10 -4.40 3.26; F9 -1.97 -4.35 3.96; F10 -0.44 -3.21 5.01; C11 -3.93 -1.87 3.70; F12 -4.64 -0.73 3.52; F13 -2.89 -1.57 4.51; F14 -4.72 -2.75 4.35; Cu(s) -1.38 0.89 0.00; Cu(s) -0.06 -1.38 -0.12; Cu(s) 1.19 0.88 -0.04; Cu(s) -4.04 -3.70 -0.06; Cu(s) -5.25 -1.38 0.06; Cu(s) -1.47 -3.56 0.22; Cu(s) -2.55 -1.30 0.14"}, "run_times": ["a search for a fragment's poses with the learned potential PET-MAD (114 atoms): 1,245 s on 16 vCPUs (Intel Xeon).", "relaxations with a learned potential, and not DFT (114 atoms): 39 s on one shared H100.", "rev-vdW-DF2 relaxation of a slab, 5 runs (100 to 114 atoms): 52 to 523 s each on 16 vCPUs (AMD EPYC, Intel Xeon).", "rev-vdW-DF2 single point on a slab, with a search for lower electronic states, 4 runs (100 to 114 atoms): 39 to 1,236 s each on 16 vCPUs (AMD EPYC, Intel Xeon).", "r²SCAN+rVV10 single point on a slab, with a search for lower electronic states, 2 runs (100 to 114 atoms): 264 to 307 s each on 16 vCPUs (AMD EPYC).", "optB88-vdW single point on a slab, with a search for lower electronic states, 2 runs (100 to 114 atoms): 194 to 245 s each on 16 vCPUs (Intel Xeon).", "RPBE single point on a slab, with a search for lower electronic states, 2 runs (100 to 114 atoms): 111 to 118 s each on 16 vCPUs (AMD EPYC, Intel Xeon).", "rev-vdW-DF2 force constants of an adsorbate by finite differences in the DFT code, 3 runs (114 atoms): 743 to 1,331 s each on 16 vCPUs (AMD EPYC, Intel Xeon)."]}